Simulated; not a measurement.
{"series": "Ions by the loss of O from MOF4, in the gas", "what_changes": "the central atom, M", "about": "These values are gathered from the members' own records, and the series may have further members that aren't given here. A pair of members is compared in the methods that have both. The methods disagree on it if two put it in opposite orders, each by more than any stated margin, and it's otherwise too close to tell if one is within that margin. Signs are counted likewise. A percentage is null where the mean size is within the margin. Agreement between methods doesn't show that they're right.", "quantities": [{"quantity": "the threshold at 0 K of dissociative attachment, with the electron on what is lost, in eV", "methods_and_checks": ["A threshold is the least energy that an electron has to bring for the parts at rest, with no barrier or resonance calculated, and a negative one means that the step gives out energy. Single points in PySCF, in a triple-zeta basis with diffuse functions (quadruple zeta for CCSD(T)), on ωB97X-D3(BJ) structures, with a shared spin–orbit shift and, unless the value is vertical, zero-point energy. A member may never have been made. Each ion has the lowest form that any start reached. Other isomers weren't searched for, and may lie lower. Thresholds of attachment aren't checked against measurements."], "members": [{"member": "e⁻ + CrOF4 → CrF4 + O⁻", "note": "ωB97M-V is 1.19 eV from CCSD(T) for this value, so the main value is unsure. CCSD(T) is unsure, since its triples move it by 2.05 eV for this value. Its own record has more doubts.", "ωB97M-V": -0.4, "PBE0-D3(BJ)": -0.05, "r²SCAN-D4": 1.19, "B2GP-PLYP-D3(BJ)": 1.9, "CCSD(T)": 0.79}, {"member": "e⁻ + MoOF4 → MoF4 + O⁻", "note": "ωB97M-V is 0.52 eV from CCSD(T) for this value, so the main value is unsure. CCSD(T) is unsure, since its triples move it by 0.80 eV for this value.", "ωB97M-V": 4.1, "PBE0-D3(BJ)": 4.26, "r²SCAN-D4": 4.82, "B2GP-PLYP-D3(BJ)": 4.75, "CCSD(T)": 4.62}, {"member": "e⁻ + WOF4 → WF4 + O⁻", "ωB97M-V": 5.4, "PBE0-D3(BJ)": 5.74, "r²SCAN-D4": 6.03, "B2GP-PLYP-D3(BJ)": 5.96, "CCSD(T)": 5.74}, {"member": "e⁻ + ReOF4 → ReF4 + O⁻", "ωB97M-V": 4.58, "PBE0-D3(BJ)": 4.75, "r²SCAN-D4": 5.12, "B2GP-PLYP-D3(BJ)": 5.14, "CCSD(T)": 4.89}, {"member": "e⁻ + RuOF4 → RuF4 + O⁻", "note": "ωB97M-V is 0.40 eV from CCSD(T) for this value, so the main value is unsure. CCSD(T) is unsure, since its triples move it by 0.92 eV for this value.", "ωB97M-V": 1.74, "PBE0-D3(BJ)": 1.82, "r²SCAN-D4": 2.3, "B2GP-PLYP-D3(BJ)": 2.57, "CCSD(T)": 2.14}, {"member": "e⁻ + OsOF4 → OsF4 + O⁻", "note": "The methods disagree on the spin of OsF4: the triplet is lower in r²SCAN-D4, by up to 0.07 eV. The relaxed OsF4 is taken as the quintet in every method. CCSD(T) is unsure, since its triples move it by 0.70 eV for this value.", "ωB97M-V": 3.1, "PBE0-D3(BJ)": 3.22, "r²SCAN-D4": 3.64, "B2GP-PLYP-D3(BJ)": 3.71, "CCSD(T)": 3.35}, {"member": "e⁻ + IrOF4 → IrF4 + O⁻", "note": "ωB97M-V is 0.38 eV from CCSD(T) for this value, so the main value is unsure.", "ωB97M-V": 0.97, "PBE0-D3(BJ)": 1.24, "r²SCAN-D4": 1.55, "B2GP-PLYP-D3(BJ)": 1.61, "CCSD(T)": 1.35}, {"member": "e⁻ + SOF4 → SF4 + O⁻", "ωB97M-V": 2.12, "PBE0-D3(BJ)": 2.29, "r²SCAN-D4": 2.31, "B2GP-PLYP-D3(BJ)": 2.19, "CCSD(T)": 2.3}, {"member": "e⁻ + SeOF4 → SeF4 + O⁻", "ωB97M-V": 0.27, "PBE0-D3(BJ)": 0.42, "r²SCAN-D4": 0.5, "B2GP-PLYP-D3(BJ)": 0.4, "CCSD(T)": 0.6}, {"member": "e⁻ + TeOF4 → TeF4 + O⁻", "note": "ωB97M-V is 0.41 eV from CCSD(T) for this value, so the main value is unsure.", "ωB97M-V": 0.16, "PBE0-D3(BJ)": 0.28, "r²SCAN-D4": 0.41, "B2GP-PLYP-D3(BJ)": 0.31, "CCSD(T)": 0.57}], "agreement": {"margin": 0.05, "all methods": {"on_each_member's_sign": {"agree": 9, "disagree": 1}, "on_each_pair's_order": {"agree": 40, "disagree": 4, "too_close_to_tell": 1}}, "PBE0-D3(BJ) against ωB97M-V": {"on_each_member's_sign": {"agree": 9, "disagree": 0, "too_close_to_tell": 1}, "on_each_pair's_order": {"agree": 45, "disagree": 0}, "mean_difference": 0.193, "mean_absolute_difference_as_percent_of_the_mean_size": 8.5, "mean_absolute_difference_in_changes_between_members_as_percent_of_their_mean_size": 4.4}, "r²SCAN-D4 against ωB97M-V": {"on_each_member's_sign": {"agree": 9, "disagree": 1}, "on_each_pair's_order": {"agree": 42, "disagree": 2, "too_close_to_tell": 1}, "mean_difference": 0.583, "mean_absolute_difference_as_percent_of_the_mean_size": 25.5, "mean_absolute_difference_in_changes_between_members_as_percent_of_their_mean_size": 16.6}, "B2GP-PLYP-D3(BJ) against ωB97M-V": {"on_each_member's_sign": {"agree": 9, "disagree": 1}, "on_each_pair's_order": {"agree": 41, "disagree": 4}, "mean_difference": 0.65, "mean_absolute_difference_as_percent_of_the_mean_size": 28.5, "mean_absolute_difference_in_changes_between_members_as_percent_of_their_mean_size": 25.5}, "CCSD(T) against ωB97M-V": {"on_each_member's_sign": {"agree": 9, "disagree": 1}, "on_each_pair's_order": {"agree": 42, "disagree": 2, "too_close_to_tell": 1}, "mean_difference": 0.431, "mean_absolute_difference_as_percent_of_the_mean_size": 18.9, "mean_absolute_difference_in_changes_between_members_as_percent_of_their_mean_size": 10.8}}}, {"quantity": "the threshold at 0 K of dissociative ionisation, in eV", "methods_and_checks": ["A threshold is the least energy that an electron has to bring for the parts at rest, with no barrier or resonance calculated, and a negative one means that the step gives out energy. Single points in PySCF, in a triple-zeta basis with diffuse functions (quadruple zeta for CCSD(T)), on ωB97X-D3(BJ) structures, with a shared spin–orbit shift and, unless the value is vertical, zero-point energy. A member may never have been made. Each ion has the lowest form that any start reached. Other isomers weren't searched for, and may lie lower. The check that follows covers only the members that are marked as within it. On 16 measured thresholds of dissociative ionisation (of halomethanes, three hydrides and three carbonyls), ωB97M-V is off by a mean of 0.25 eV (2.1%), which passes the limit of 3% that was set beforehand, as do its trends."], "members": [{"member": "e⁻ + CrOF4 → CrF4⁺ + O + 2 e⁻", "note": "ωB97M-V is 0.75 eV from CCSD(T) for this value, so the main value is unsure. CCSD(T) is unsure, since its triples move it by 1.01 eV for this value. Its own record has more doubts.", "ωB97M-V": 13.29, "PBE0-D3(BJ)": 13.34, "r²SCAN-D4": 14.06, "B2GP-PLYP-D3(BJ)": 14.83, "CCSD(T)": 14.03}, {"member": "e⁻ + MoOF4 → MoF4⁺ + O + 2 e⁻", "note": "ωB97M-V is 0.41 eV from CCSD(T) for this value, so the main value is unsure.", "ωB97M-V": 15.13, "PBE0-D3(BJ)": 15.11, "r²SCAN-D4": 15.5, "B2GP-PLYP-D3(BJ)": 15.59, "CCSD(T)": 15.54}, {"member": "e⁻ + WOF4 → WF4⁺ + O + 2 e⁻", "ωB97M-V": 15.94, "PBE0-D3(BJ)": 15.92, "r²SCAN-D4": 16.22, "B2GP-PLYP-D3(BJ)": 16.29, "CCSD(T)": 16.23}, {"member": "e⁻ + ReOF4 → ReF4⁺ + O + 2 e⁻", "ωB97M-V": 15.86, "PBE0-D3(BJ)": 15.85, "r²SCAN-D4": 16.17, "B2GP-PLYP-D3(BJ)": 16.25, "CCSD(T)": 16.19}, {"member": "e⁻ + RuOF4 → RuF4⁺ + O + 2 e⁻", "note": "The methods disagree on the spin of RuF4⁺: the quartet is lower in r²SCAN-D4, by up to 0.04 eV. The relaxed RuF4⁺ is taken as the doublet in every method. ωB97M-V is 0.51 eV from CCSD(T) for this value, so the main value is unsure.", "ωB97M-V": 14.79, "PBE0-D3(BJ)": 14.8, "r²SCAN-D4": 15.19, "B2GP-PLYP-D3(BJ)": 15.47, "CCSD(T)": 15.3}, {"member": "e⁻ + OsOF4 → OsF4⁺ + O + 2 e⁻", "note": "The methods disagree on the spin of OsF4⁺: the doublet is lower in ωB97M-V, by up to 0.08 eV. The relaxed OsF4⁺ is taken as the quartet in every method.", "ωB97M-V": 15.89, "PBE0-D3(BJ)": 15.72, "r²SCAN-D4": 15.88, "B2GP-PLYP-D3(BJ)": 16.22, "CCSD(T)": 16.11}, {"member": "e⁻ + IrOF4 → IrF4⁺ + O + 2 e⁻", "note": "The quintet of IrF4⁺ lies too close to its triplet to be sure of its spin. The singlet of IrF4⁺ lies too close to its triplet to be sure of its spin.", "ωB97M-V": 14.7, "PBE0-D3(BJ)": 14.62, "r²SCAN-D4": 14.65, "B2GP-PLYP-D3(BJ)": 14.89, "CCSD(T)": 14.89}, {"member": "e⁻ + SOF4 → SF4⁺ + O + 2 e⁻", "ωB97M-V": 15.32, "PBE0-D3(BJ)": 15.2, "r²SCAN-D4": 15.24, "B2GP-PLYP-D3(BJ)": 15.28, "CCSD(T)": 15.47}, {"member": "e⁻ + SeOF4 → SeF4⁺ + O + 2 e⁻", "ωB97M-V": 14.13, "PBE0-D3(BJ)": 14.04, "r²SCAN-D4": 14.14, "B2GP-PLYP-D3(BJ)": 14.23, "CCSD(T)": 14.45}, {"member": "e⁻ + TeOF4 → TeF4⁺ + O + 2 e⁻", "note": "ωB97M-V is 0.36 eV from CCSD(T) for this value, so the main value is unsure.", "ωB97M-V": 13.83, "PBE0-D3(BJ)": 13.7, "r²SCAN-D4": 13.85, "B2GP-PLYP-D3(BJ)": 13.93, "CCSD(T)": 14.18}], "agreement": {"margin": 0.05, "all methods": {"on_each_member's_sign": {"agree": 10, "disagree": 0}, "on_each_pair's_order": {"agree": 38, "disagree": 4, "too_close_to_tell": 3}}, "PBE0-D3(BJ) against ωB97M-V": {"on_each_member's_sign": {"agree": 10, "disagree": 0}, "on_each_pair's_order": {"agree": 43, "disagree": 0, "too_close_to_tell": 2}, "mean_difference": -0.058, "mean_absolute_difference_as_percent_of_the_mean_size": 0.5, "mean_absolute_difference_in_changes_between_members_as_percent_of_their_mean_size": 7.7}, "r²SCAN-D4 against ωB97M-V": {"on_each_member's_sign": {"agree": 10, "disagree": 0}, "on_each_pair's_order": {"agree": 39, "disagree": 2, "too_close_to_tell": 4}, "mean_difference": 0.202, "mean_absolute_difference_as_percent_of_the_mean_size": 1.5, "mean_absolute_difference_in_changes_between_members_as_percent_of_their_mean_size": 28.2}, "B2GP-PLYP-D3(BJ) against ωB97M-V": {"on_each_member's_sign": {"agree": 10, "disagree": 0}, "on_each_pair's_order": {"agree": 38, "disagree": 4, "too_close_to_tell": 3}, "mean_difference": 0.41, "mean_absolute_difference_as_percent_of_the_mean_size": 2.8, "mean_absolute_difference_in_changes_between_members_as_percent_of_their_mean_size": 42.1}, "CCSD(T) against ωB97M-V": {"on_each_member's_sign": {"agree": 10, "disagree": 0}, "on_each_pair's_order": {"agree": 41, "disagree": 1, "too_close_to_tell": 3}, "mean_difference": 0.351, "mean_absolute_difference_as_percent_of_the_mean_size": 2.4, "mean_absolute_difference_in_changes_between_members_as_percent_of_their_mean_size": 17.7}}}, {"quantity": "the threshold at 0 K of dissociative attachment, with the electron on what remains, in eV", "methods_and_checks": ["A threshold is the least energy that an electron has to bring for the parts at rest, with no barrier or resonance calculated, and a negative one means that the step gives out energy. Single points in PySCF, in a triple-zeta basis with diffuse functions (quadruple zeta for CCSD(T)), on ωB97X-D3(BJ) structures, with a shared spin–orbit shift and, unless the value is vertical, zero-point energy. A member may never have been made. Each ion has the lowest form that any start reached. Other isomers weren't searched for, and may lie lower. Thresholds of attachment aren't checked against measurements."], "members": [{"member": "e⁻ + CrOF4 → CrF4⁻ + O", "note": "ωB97M-V is 1.15 eV from CCSD(T) for this value, so the main value is unsure. CCSD(T) is unsure, since its triples move it by 2.90 eV for this value.", "ωB97M-V": -2.4, "PBE0-D3(BJ)": -1.92, "r²SCAN-D4": -0.08, "B2GP-PLYP-D3(BJ)": -0.08, "CCSD(T)": -1.25}, {"member": "e⁻ + MoOF4 → MoF4⁻ + O", "note": "CCSD(T) is unsure, since its triples move it by 1.12 eV for this value.", "ωB97M-V": 3.12, "PBE0-D3(BJ)": 3.31, "r²SCAN-D4": 4.08, "B2GP-PLYP-D3(BJ)": 3.73, "CCSD(T)": 3.47}, {"member": "e⁻ + WOF4 → WF4⁻ + O", "note": "CCSD(T) is unsure, since its triples move it by 0.65 eV for this value.", "ωB97M-V": 4.84, "PBE0-D3(BJ)": 5.12, "r²SCAN-D4": 5.6, "B2GP-PLYP-D3(BJ)": 5.34, "CCSD(T)": 5.08}, {"member": "e⁻ + ReOF4 → ReF4⁻ + O", "note": "The methods disagree on the spin of ReF4⁻: the quintet is lower in PBE0-D3(BJ) and B2GP-PLYP-D3(BJ), by up to 0.10 eV. The relaxed ReF4⁻ is taken as the triplet in every method. CCSD(T) is unsure, since its triples move it by 0.72 eV for this value.", "ωB97M-V": 2.91, "PBE0-D3(BJ)": 3.22, "r²SCAN-D4": 3.76, "B2GP-PLYP-D3(BJ)": 3.43, "CCSD(T)": 3.14}, {"member": "e⁻ + RuOF4 → RuF4⁻ + O", "note": "ωB97M-V is 0.40 eV from CCSD(T) for this value, so the main value is unsure. CCSD(T) is unsure, since its triples move it by 1.31 eV for this value.", "ωB97M-V": -1.37, "PBE0-D3(BJ)": -1.07, "r²SCAN-D4": -0.23, "B2GP-PLYP-D3(BJ)": -0.49, "CCSD(T)": -0.97}, {"member": "e⁻ + OsOF4 → OsF4⁻ + O", "note": "CCSD(T) is unsure, since its triples move it by 0.91 eV for this value.", "ωB97M-V": 0.48, "PBE0-D3(BJ)": 0.77, "r²SCAN-D4": 1.38, "B2GP-PLYP-D3(BJ)": 1.07, "CCSD(T)": 0.7}, {"member": "e⁻ + IrOF4 → IrF4⁻ + O", "note": "CCSD(T) is unsure, since its triples move it by 0.88 eV for this value.", "ωB97M-V": -1.88, "PBE0-D3(BJ)": -1.47, "r²SCAN-D4": -0.78, "B2GP-PLYP-D3(BJ)": -1.23, "CCSD(T)": -1.57}, {"member": "e⁻ + SOF4 → SF4⁻ + O", "ωB97M-V": 2.1, "PBE0-D3(BJ)": 1.99, "r²SCAN-D4": 1.97, "B2GP-PLYP-D3(BJ)": 1.9, "CCSD(T)": 2.22}, {"member": "e⁻ + SeOF4 → SeF4⁻ + O", "note": "ωB97M-V is 0.42 eV from CCSD(T) for this value, so the main value is unsure.", "ωB97M-V": -0.53, "PBE0-D3(BJ)": -0.57, "r²SCAN-D4": -0.43, "B2GP-PLYP-D3(BJ)": -0.57, "CCSD(T)": -0.11}, {"member": "e⁻ + TeOF4 → TeF4⁻ + O", "note": "ωB97M-V is 0.55 eV from CCSD(T) for this value, so the main value is unsure.", "ωB97M-V": -0.44, "PBE0-D3(BJ)": -0.5, "r²SCAN-D4": -0.22, "B2GP-PLYP-D3(BJ)": -0.41, "CCSD(T)": 0.11}], "agreement": {"margin": 0.05, "all methods": {"on_each_member's_sign": {"agree": 9, "disagree": 1}, "on_each_pair's_order": {"agree": 39, "disagree": 5, "too_close_to_tell": 1}}, "PBE0-D3(BJ) against ωB97M-V": {"on_each_member's_sign": {"agree": 10, "disagree": 0}, "on_each_pair's_order": {"agree": 45, "disagree": 0}, "mean_difference": 0.205, "mean_absolute_difference_as_percent_of_the_mean_size": 12.3, "mean_absolute_difference_in_changes_between_members_as_percent_of_their_mean_size": 8.2}, "r²SCAN-D4 against ωB97M-V": {"on_each_member's_sign": {"agree": 10, "disagree": 0}, "on_each_pair's_order": {"agree": 39, "disagree": 5, "too_close_to_tell": 1}, "mean_difference": 0.822, "mean_absolute_difference_as_percent_of_the_mean_size": 42.3, "mean_absolute_difference_in_changes_between_members_as_percent_of_their_mean_size": 26.4}, "B2GP-PLYP-D3(BJ) against ωB97M-V": {"on_each_member's_sign": {"agree": 10, "disagree": 0}, "on_each_pair's_order": {"agree": 40, "disagree": 5}, "mean_difference": 0.586, "mean_absolute_difference_as_percent_of_the_mean_size": 31.6, "mean_absolute_difference_in_changes_between_members_as_percent_of_their_mean_size": 25.0}, "CCSD(T) against ωB97M-V": {"on_each_member's_sign": {"agree": 9, "disagree": 1}, "on_each_pair's_order": {"agree": 44, "disagree": 1}, "mean_difference": 0.399, "mean_absolute_difference_as_percent_of_the_mean_size": 19.9, "mean_absolute_difference_in_changes_between_members_as_percent_of_their_mean_size": 10.0}}}]}